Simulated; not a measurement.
{"formula": "BaCaNiZn", "space_group": "R3m", "property": "optical response and colour of a metal", "method": {"name": "r²SCAN+rVV10", "program": "dft", "known_error": "In our tests on 21 metals, its reflectance near 633 nm missed the measured one by 4 percentage points in the median, but by 19 to 28 in copper, TiN and AuAl₂, and in an earlier test by 38 in VN."}, "notes": ["The spectrum is that of independent particles, without local fields or spin–orbit coupling. The free electrons' damping isn't calculated, but taken as 0.1 eV. The transitions between bands are smeared by 0.1 eV, and their lifetimes, which would smooth peaks and dips, are left out.", "A reflectance is a flat surface's at normal incidence, and the colour is that of its mirror reflection in daylight. They and ε are means over polarisations. The film is free-standing and has that mean ε, and the sunlight is AM1.5G. The sphere is far smaller than the wavelength, and a value for a range is a mean over photon energy. The dip is the lowest clear local minimum from 390 to 750 nm, and its place is only rough.", "Local fields would change ε most for light polarised perpendicular to its layers.", "The lowest plasmon is taken as the first energy at which ε₁ rises through zero with an ε₂ under 2, or under 5 if that zero is sharp. The strongest peak of energy loss can lie far higher."], "values": {"unscreened_plasma_energy_of_free_electrons_eV": 2.9, "least_unscreened_plasma_energy_over_polarisations_eV": 2.71, "polarisation_of_plasmon_and_onset": "none, as they are those of the mean ε", "lowest_plasmon_eV": 7.39, "interband_onset_eV": null, "reflectance_percent": {"450 nm": 50, "550 nm": 61, "633 nm": 61, "650 nm": 62}, "permittivity_at_633_nm": {"ε1": -8.7, "ε2": 12}, "dip_in_reflectance": {"wavelength_nm": 460, "reflectance_percent": 50}, "interband_ε2": {"0.5 eV": 83, "0.75 eV": 50, "1 eV": 23, "1.25 eV": 22, "1.5 eV": 20, "2 eV": 11, "3 eV": 5.7, "5 eV": 2.4}, "plasmonic_quality_−ε1/ε2_at_633_nm": 0.76, "colour_CIELAB": {"L*": 82, "a*": 0, "b*": 7, "C*": 7}, "sunlight_absorbed_by_an_opaque_piece_percent": 37, "daylight_through_a_10_nm_film_percent": 41, "width_of_hyperbolic_range_eV": 0.0, "absorption_of_a_small_sphere_in_water_um2_per_um3": {"400 to 700 nm": 31, "700 to 1350 nm": 6.9}, "mean_interband_ε2_from_800_to_2500_nm": 36}, "structure": {"cell": {"a": 4.229, "c": 23.383}, "sites": [["Ba", "3a", 0, 0, 0], ["Ca", "3a", 0, 0, 0.1717], ["Ni", "3a", 0, 0, 0.4273], ["Zn", "3a", 0, 0, 0.7623]], "relaxed_in": "r²SCAN+rVV10", "starting_structure": "a calculated one from the Alexandria database"}, "ground_state": {"method": "r²SCAN+rVV10", "program": "dft", "energy_above_hull_meV_per_atom": 60, "magnetic_order": "none"}, "notes_on_the_results": {"notes": ["The free electrons' plasma energy is 2.90 eV (3.0 across c and 2.7 along c). The mean ε₁ first rises through zero at 4.83 eV, but with an ε₂ of 2.2 that is too damped to count as a plasmon. With such a loss a zero counts only if its width is under a fifth of its energy, and this one's width is more than that energy. The lowest zero that is sharp, or has little loss, is the plasmon at 7.39 eV. By axis, the lowest plasmons are: 7.04 eV across c and 4.62 eV (a zero at 0.35 eV is too damped) along c.", "Up to 8 eV, the mean ε₂ of the transitions between bands has a local peak of 2.7 at 5.2 eV. It is already over 1 at 0.3 eV, the lowest energy that is looked at, so no onset is given. A clear window, in which it stays under 1 just above the plasmon, is looked for only where the plasmon lies under 5 eV.", "At 633 nm, by axis, ε is −12 + 14i across c and −2.9 + 7.2i along c. Depending on the polarisation, it reflects 68% across c and 48% along c, a contrast of 21 points by the unrounded values.", "Between 0.5 and 5 eV, a small sphere of it in water absorbs with its most prominent peak at 4.03 eV, where its cross-section for each volume is 210 μm² per μm³ and ε is −3.2 + 1.4i for the polarisation that absorbs most. The sphere's plasmon needs ε₁ near −3.5 and a small ε₂.", "From 4.62 eV to 5.71 eV, ε₁ is negative for one polarisation and positive for another, and that is the widest of several such stretches. But to count as hyperbolic it has to be larger in size than ε₂ in both, and no such range is 0.05 eV wide. Within that stretch it comes nearest at 5.00 eV, where ε is −0.51 + 2.1i across c and 1.0 + 2.9i along c."]}, "run_times": {"this_property": ["r²SCAN+rVV10 single point with independent-particle optics (4 atoms, 500 k-points, 75 bands, k·p interpolation between the k-points): 59 s on 4 vCPUs (AMD EPYC)."]}}